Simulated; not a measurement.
{"material": "amorphous Ga₅₃Sn₃₄Si₁₃ oxide", "family": "amorphous oxide semiconductors", "design": {"base": "Ga", "second": "Si", "second_percent": 13, "third": "Sn", "third_percent": 34, "fourth": null, "fourth_percent": 0}, "nominal_atomic_percent": {"Ga": 19.38, "O": 63.44, "Si": 4.75, "Sn": 12.43}, "method": "The learned potential PET-MAD-S 1.6 cooled 6 melts of about 103 atoms (starting temperature 3200 to 4000 K) at 69 to 88 K/ps, with its pressure corrected to DFT's, to 45% of their starting temperature, and then to 300 K in a few ps. r²SCAN+rVV10 then relaxed each glass's atoms and volume at 0 K. Springs kept the hot anions from pairing. So fast a quench leaves more disorder than a real glass has, and the composition may really crystallise or unmix. VASP then calculated the cells in r²SCAN+rVV10 at one k-point, without spin. A cell counts as relaxed if no force is over 0.15 eV/Å. A learned potential proposes how the ions follow a strain or a field, and directions in which it slides are pinned. That can leave one cell's modulus a fifth too high. The moduli are Voigt's averages, an upper bound. Neighbours are counted within 1.32 times the cation's usual distance to its three nearest anions, and their means are over the cations. The mean bond length averages each kind of bond's median. The formation energy is from the elements' crystals and molecules, whose runs had their own cutoff and k-meshes, with no correction. The electrons' responses are plain r²SCAN's. The spectrum is of independent electrons on a finer mesh, with the empty bands raised by HSE06's shift. Tauc's line is fitted where α is 30,000 to 200,000 per cm, and no gap is given where it ends well below the cells' lowest transitions. The index is at 633 nm, from ε∞ in a finite field, with that spectrum's dispersion.", "check_against_measurements": {"summary": "Against measurements on dense films and bulk glasses of oxides and oxynitrides, this method's mean error, and its root-mean-square error in a change, were: density 1% low and 5% (45 cases); Young's modulus 18% low and 21% (29 cases); index 1% high and 3% (34 cases); dielectric constant κ 3% low and 37% (76 cases); Tauc gap 13% low and 23% (31 cases, and 1 with no value). Over amorphous materials of all sorts, they were 1% high and 2% for 50 bond lengths, and 1% high and 13% for 53 coordination numbers. No formation energy or thermal conductivity was compared.", "properties": {"density": {"bar": "met", "least_change_taken_as_resolved": "12%"}, "Young's modulus": {"bar": "missed, with an error in a change of 21% (23% among films), against a bar of 11% and 64% for predicting no change", "least_change_taken_as_resolved": "26%"}, "refractive index": {"bar": "missed, with an error in a change of 4.1% among films, against a bar of 3.5% and 19% for predicting no change", "least_change_taken_as_resolved": "7%"}, "dielectric constant κ": {"bar": "missed, with an error in a change of 37% (45% among films), against a bar of 15% and 90% for predicting no change", "least_change_taken_as_resolved": "57%"}, "mean bond length": {"bar": "missed, with an error in a change of 2.7% among films, against a bar of 2% and 22% for predicting no change", "least_change_taken_as_resolved": "4%"}, "mean coordination number": {"bar": "missed, with an error in a change of 13% (15% among films), against a bar of 10% and 69% for predicting no change", "least_change_taken_as_resolved": "17%"}}}, "density_g_per_cm3": {"mean": 5.395, "standard_error": 0.092, "cells": 6}, "youngs_modulus_gpa": {"mean": 113.606, "standard_error": 4.842, "cells": 6}, "refractive_index": {"mean": 1.915, "standard_error": 0.015, "cells": 4}, "static_dielectric_constant": {"mean": 11.747, "standard_error": 0.459, "cells": 4}, "mean_coordination": {"mean": 5.022, "standard_error": 0.052, "cells": 6}, "mean_bond_length_angstrom": {"mean": 1.94, "standard_error": 0.004, "cells": 6}, "formation_energy_ev_per_atom": {"mean": -2.012, "standard_error": 0.006, "cells": 6}, "reuss_lower_bound_on_youngs_modulus_gpa": 99.875, "neighbours": {"Ga": {"O": {"number": 4.8, "median_distance_angstrom": 1.904}}, "O": {"Ga": {"number": 1.469, "median_distance_angstrom": 1.904}, "Si": {"number": 0.298, "median_distance_angstrom": 1.639}, "Sn": {"number": 1.128, "median_distance_angstrom": 2.065}}, "Si": {"O": {"number": 4.034, "median_distance_angstrom": 1.639}}, "Sn": {"O": {"number": 5.74, "median_distance_angstrom": 2.065}}}, "notes_on_the_results": {"remarks": ["HSE06's highest filled and lowest empty levels at Γ, which may be a defect's, lie 2.92, 3.13, 3.16, 2.84 eV apart in the cells. It puts the six levels on each side of the gap 1.18 eV further apart, on average, than r²SCAN does.", "No Tauc gap is given, since the fitted line ends below the cells' lowest transitions.", "The cells' own indices are 1.928, 1.894, 1.886, 1.951, and those cells' mean density is 5.400 g/cm³."]}, "run_times": ["melt and quench on the learned potential PET-MAD-S 1.6 (with VASP's single points, to correct its pressure), 6 runs (101 to 104 atoms): 2,836 to 6,854 s each on 16 vCPUs (AMD EPYC, Intel Xeon).", "r²SCAN+rVV10 relaxation in VASP, 6 runs (101 to 104 atoms): 757 to 2,087 s each on 16 vCPUs (AMD EPYC, Intel Xeon).", "r²SCAN response to a field in VASP, 4 runs (101 to 104 atoms): 1,706 to 2,991 s each on 16 vCPUs (AMD EPYC).", "r²SCAN+rVV10 force constants in VASP, 4 runs (101 to 104 atoms): 1,046 to 2,015 s each on 16 vCPUs (AMD EPYC, Intel Xeon).", "r²SCAN+rVV10 elastic constants in VASP, 6 runs (101 to 104 atoms): 1,858 to 4,086 s each on 16 vCPUs (AMD EPYC, Intel Xeon).", "HSE06 levels in VASP, 4 runs (101 to 104 atoms): 159 to 361 s each on 16 vCPUs (AMD EPYC, Intel Xeon).", "r²SCAN optical spectrum in VASP, 4 runs (101 to 104 atoms): 1,200 to 2,372 s each on 16 vCPUs (AMD EPYC, Intel Xeon)."]}